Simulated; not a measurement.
{"formula": "KF", "space_group": "Fm-3m", "property": "relaxed structure and ground state", "method": {"name": "r²SCAN", "program": "ABINIT 10.8.3", "in_general": "The crystal is relaxed with density functional theory in ABINIT, a plane-wave PAW code, using r²SCAN, a meta-GGA functional, with spin. DFT starts from a learned potential's guess (PET-MAD or PET-OMat) where that lies near the starting structure, and from the starting structure too where the guess goes far. A few collinear magnetic orders are tried wherever a moment survives, and the relaxation keeps the starting symmetry unless such an order lowers it. All this is at 0 K, for perfectly ordered crystals, without zero-point energy, spin–orbit coupling, a Hubbard U or long-range dispersion forces. ABINIT's PAW files are the JTH set, which was made with PBE.", "caveats": ["With this program's PAW files, the formation energies of some oxides, nitrides and fluorides lay 0.04 to 0.07 eV per atom from another program's in tests."]}, "values": {"volume_Å3_per_atom": 18.93, "density_g_per_cm3": 2.55, "formation_energy_eV_per_atom": -2.923, "band_gap_eV": 6.87, "least_direct_gap_eV": 6.87, "magnetic_order": "none"}, "structure": {"cell": {"a": 5.33}, "sites": [["K", "4a", 0, 0, 0], ["F", "4b", 0.5, 0.5, 0.5]], "relaxed_in": "r²SCAN", "starting_structure": "a measured one from the Crystallography Open Database", "before_relaxation": {"space_group": "Fm-3m", "cell": {"a": 5.347}, "sites": [["K", "4a", 0, 0, 0], ["F", "4b", 0.5, 0.5, 0.5]]}}, "measured": ["Measured at an unlisted temperature: a = 5.347 Å (Wyckoff, Crystal Structures, volume 1, 1963; COD 9008652). The relaxed volume is 0.9% smaller."], "notes_on_the_results": {"notes": ["Relaxed KF: space group Fm-3m, 2 atoms in the primitive cell, 18.93 Å³ per atom, 2.55 g/cm³", "Neighbours: K has 6 F at 2.67 Å [KF₆ octahedron]. F has 6 K at 2.67 Å. The shortest K–K distance is 3.77 Å.", "Formation energy: −2.923 eV per atom, from bcc K (space group Im-3m) and F₂ molecules.", "Magnetism: no moments survive from a start with parallel spins.", "Band gap (r²SCAN): 6.87 eV, direct, at Γ."]}, "run_times": {"this_calculation": ["ABINIT, r²SCAN single point, 2 runs (2 atoms): 23 s (8×8×8 k-mesh) and 30 s (5×5×5 k-mesh, spin-polarised, light settings) on 16 vCPUs (AMD EPYC).", "The learned potential PET-OMat, finite-difference Hessian to precondition DFT's relaxation (2 atoms): 10 s on 4 vCPUs (AMD EPYC).", "ABINIT, r²SCAN relaxation (2 atoms, 5×5×5 k-mesh, 3 steps): 74 s on 16 vCPUs (AMD EPYC).", "ABINIT, r²SCAN single point with band energies (2 atoms, 6×6×6 k-mesh, bands at 70 k-points): 33 s on 16 vCPUs (AMD EPYC).", "Together these used 43 vCPU-minutes."]}}